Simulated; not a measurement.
{"material": "amorphous Ag₅Se₉₅", "family": "selector and phase-change alloys", "design": {"base": "Se", "second": "Ag", "second_percent": 5, "third": null, "third_percent": 0, "fourth": null, "fourth_percent": 0}, "nominal_atomic_percent": {"Ag": 5.0, "Se": 95.0}, "method": "One cell of this glass, which learned potentials quenched from the melt and DFT then relaxed. One cell's values scatter about the glass's. The melts were cooled under a load, which was chosen to bring six trial glasses near their measured densities. So fast a quench leaves more disorder than a real glass has, and the composition may really crystallise or unmix. VASP then calculated the cells in r²SCAN+rVV10 at one k-point, without spin. A learned potential proposes how the ions follow a strain or a field, and directions in which it slides are pinned. That can leave one cell's modulus a fifth too high. The moduli are Voigt's averages, an upper bound. Neighbours are counted within 0.4 Å of the sum of their covalent radii but not across four-membered rings, and their means are over the atoms. The mean bond length averages each kind of bond's median. The formation energy is from the elements' crystals and molecules, with no correction. The electrons' responses are plain r²SCAN's. The spectrum is of independent electrons on a finer mesh, with the empty bands raised by HSE06's shift. Tauc's line is fitted where α is 100,000 to 400,000 per cm. The index is at 1550 nm, from that spectrum alone. The index leaves out the defects' absorption, below the Tauc gap or under 0.25 eV in r²SCAN. A nearly gapless cell's index can be a fifth from the others'.", "check_against_measurements": {"summary": "Against measurements on chalcogenide films and glasses, this method's mean error, and its root-mean-square error in a change, were: density 3% low and 4% (32 cases, and 1 with no value); Young's modulus 14% low and 20% (32 cases); index 7% high and 11% (18 cases); dielectric constant κ 4% high and 24% (8 cases, and 2 with no value); Tauc gap 22% low and 29% (27 cases). Over amorphous materials of all sorts, they were 1% high and 2% for 50 bond lengths, and 1% high and 13% for 53 coordination numbers. Between like materials the Tauc gap did no better than predicting no change. There were too few cases to judge dielectric constant κ. No formation energy or thermal conductivity was compared.", "properties": {"density": {"bar": "met", "least_change_taken_as_resolved": "10%"}, "Young's modulus": {"bar": "missed, with an error in a change of 20%, against a bar of 13% and 44% for predicting no change", "least_change_taken_as_resolved": "22%"}, "refractive index": {"bar": "missed, with an error in a change of 11%, against a bar of 3.5% and 22% for predicting no change", "least_change_taken_as_resolved": "13%"}, "mean bond length": {"bar": "missed, with an error in a change of 2.7% among films, against a bar of 2% and 22% for predicting no change", "least_change_taken_as_resolved": "4%"}, "mean coordination number": {"bar": "missed, with an error in a change of 13% (15% among films), against a bar of 10% and 69% for predicting no change", "least_change_taken_as_resolved": "17%"}}, "failed": {"Tauc gap, between like materials": "an error in a change of 29%, against a bar of 9% and 24% for predicting no change"}}, "atoms_in_the_cell": {"Ag": 4, "Se": 94}, "density_g_per_cm3": 4.367, "youngs_modulus_gpa": 13.203, "mean_coordination": 2.245, "mean_bond_length_angstrom": 2.425, "formation_energy_ev_per_atom": 0.091, "bulk_modulus_gpa": 11.137, "shear_modulus_gpa": 5.069, "failures": [], "structure_from_the_learned_potential": {"cubic_cell_side_angstrom": 14.06, "positions_angstrom": {"Ag": [[3.162, 2.321, 2.117], [2.55, 12.776, 4.011], [13.085, 6.604, 9.148], [1.825, 7.652, 9.817]], "Se": [[4.786, 2.058, 12.176], [3.236, 5.872, 4.132], [11.503, 12.688, 9.654], [13.891, 9.166, 6.76], [6.887, 10.187, 9.225], [2.066, 4.416, 7.238], [8.596, 11.96, 3.183], [0.148, 11.166, 3.556], [4.226, 6.092, 13.216], [0.119, 6.967, 11.652], [10.237, 4.125, 7.717], [0.556, 2.108, 3.421], [4.374, 0.43, 7.074], [2.53, 4.534, 10.382], [11.298, 2.497, 11.673], [0.664, 11.311, 8.431], [13.414, 5.218, 13.978], [11.748, 4.646, 3.256], [11.586, 11.262, 5.375], [4.462, 13.808, 12.174], [9.798, 8.631, 2.23], [4.757, 0.614, 4.681], [6.662, 1.451, 0.521], [13.765, 13.542, 5.878], [9.664, 12.297, 6.368], [6.369, 3.368, 7.07], [2.243, 9.436, 13.249], [7.074, 0.321, 5.383], [8.841, 0.557, 9.405], [3.224, 9.914, 9.737], [3.225, 2.34, 10.305], [13.412, 4.103, 9.818], [11.854, 5.375, 6.561], [8.116, 8.195, 12.469], [6.767, 5.669, 7.276], [2.521, 11.379, 6.277], [6.196, 2.865, 9.36], [8.07, 6.557, 10.79], [4.505, 9.34, 4.9], [0.13, 3.162, 7.823], [5.328, 9.088, 10.538], [1.836, 13.31, 9.294], [13.61, 13.856, 12.175], [13.232, 7.691, 3.051], [12.274, 3.55, 1.265], [7.909, 13.396, 11.153], [9.426, 5.116, 3.406], [1.293, 13.06, 1.602], [9.777, 11.517, 8.525], [8.025, 8.601, 7.804], [5.55, 9.474, 0.297], [4.26, 3.651, 4.101], [0.295, 1.701, 13.298], [2.912, 4.544, 0.349], [1.109, 7.281, 7.332], [3.917, 10.61, 1.555], [13.559, 0.274, 2.443], [2.568, 11.123, 11.682], [11.543, 2.06, 5.124], [10.378, 6.081, 10.516], [5.587, 7.178, 0.784], [0.08, 0.532, 9.994], [4.26, 6.19, 9.956], [10.949, 4.742, 12.355], [4.94, 11.249, 3.577], [1.149, 5.757, 1.354], [12.163, 0.698, 7.002], [2.269, 0.811, 0.156], [5.727, 13.001, 10.37], [8.382, 0.247, 3.512], [10.77, 7.406, 6.141], [10.996, 10.526, 12.859], [6.472, 8.145, 4.366], [11.917, 8.516, 1.235], [5.081, 0.352, 1.845], [1.007, 9.106, 2.884], [4.506, 12.167, 7.222], [10.722, 0.138, 0.484], [14.038, 8.913, 12.953], [1.343, 4.823, 4.938], [7.94, 9.477, 5.624], [11.827, 8.669, 7.852], [9.477, 2.696, 5.96], [8.436, 2.788, 10.041], [4.623, 6.541, 7.627], [9.184, 10.039, 11.444], [1.474, 1.027, 5.413], [9.815, 12.019, 0.246], [9.602, 1.58, 13.088], [6.516, 3.771, 1.07], [10.927, 11.657, 3.078], [8.944, 6.519, 1.608], [13.08, 11.018, 10.19], [6.516, 3.878, 3.388]]}}, "structure_relaxed_by_dft": {"cubic_cell_side_angstrom": 14.401, "positions_angstrom": {"Ag": [[3.24, 2.228, 2.389], [2.361, 12.769, 4.143], [13.604, 6.699, 9.204], [1.969, 7.866, 10.041]], "Se": [[4.807, 2.127, 12.311], [3.344, 5.921, 4.362], [11.753, 12.895, 9.907], [0.047, 9.318, 6.741], [7.069, 10.478, 9.45], [2.095, 4.461, 7.377], [8.805, 12.287, 3.403], [0.104, 11.444, 3.525], [4.233, 6.242, 13.651], [0.152, 6.98, 11.698], [10.475, 4.343, 7.932], [0.671, 2.006, 3.612], [4.528, 0.338, 7.214], [2.649, 4.701, 10.602], [11.554, 2.588, 12.094], [0.637, 11.695, 8.705], [13.808, 5.368, 0.16], [12.0, 4.839, 3.366], [11.835, 11.505, 5.54], [4.544, 14.206, 12.331], [10.003, 8.794, 2.346], [4.944, 0.545, 4.846], [6.732, 1.476, 0.6], [13.889, 13.745, 5.887], [9.903, 12.385, 6.646], [6.476, 3.539, 7.322], [2.103, 9.551, 13.39], [7.302, 0.499, 5.5], [9.033, 0.459, 9.536], [3.31, 10.156, 9.967], [3.447, 2.546, 10.341], [13.781, 4.206, 9.952], [12.098, 5.624, 6.844], [8.503, 8.526, 12.772], [6.824, 5.859, 7.503], [2.539, 11.663, 6.561], [6.469, 2.933, 9.596], [8.533, 6.901, 11.095], [4.496, 9.526, 4.931], [0.111, 3.284, 7.96], [5.457, 9.38, 10.731], [1.776, 13.739, 9.397], [14.049, 14.34, 12.421], [13.458, 7.91, 3.162], [12.717, 3.695, 1.44], [8.05, 13.651, 11.267], [9.665, 5.202, 3.434], [1.473, 13.556, 1.522], [10.15, 11.535, 8.801], [8.126, 8.902, 8.001], [5.484, 9.676, 0.244], [4.429, 3.71, 4.233], [0.473, 1.822, 13.53], [3.06, 4.725, 0.609], [1.265, 7.461, 7.509], [3.771, 10.712, 1.486], [14.022, 0.297, 2.399], [2.558, 11.292, 11.929], [11.814, 2.177, 5.364], [10.773, 6.154, 10.944], [5.653, 7.408, 0.774], [0.04, 0.61, 10.194], [4.366, 6.351, 10.211], [11.247, 4.82, 12.823], [4.728, 11.434, 3.53], [1.242, 5.897, 1.557], [12.466, 0.652, 7.116], [2.436, 0.964, 0.169], [5.812, 13.393, 10.535], [8.571, 0.266, 3.623], [11.138, 7.748, 6.392], [11.284, 10.973, 13.246], [6.533, 8.441, 4.521], [12.106, 8.658, 1.339], [5.197, 0.336, 1.929], [0.877, 9.327, 2.882], [4.597, 12.393, 7.331], [10.992, 0.2, 0.493], [14.268, 8.909, 13.018], [1.413, 4.883, 5.069], [7.971, 9.791, 5.825], [12.396, 8.986, 7.935], [9.751, 2.841, 6.173], [8.741, 2.712, 10.17], [4.676, 6.711, 7.871], [9.473, 10.492, 11.835], [1.544, 0.734, 5.46], [10.143, 12.419, 0.361], [9.828, 1.472, 13.265], [6.461, 3.772, 1.074], [11.116, 11.999, 3.257], [9.124, 6.705, 1.711], [13.447, 11.359, 10.486], [6.624, 3.978, 3.406]]}}, "run_times": ["melt and quench on the learned potential PET-MAD-S 1.6, 6 runs (97 to 101 atoms): 6,574 to 6,935 s each on 4 vCPUs (AMD EPYC).", "r²SCAN+rVV10 relaxation in VASP, 6 runs (97 to 101 atoms): 639 to 2,932 s each on 16 vCPUs (AMD EPYC, Intel Xeon).", "a step, with no result, 4 runs: 59 to 132 s each on 16 vCPUs (Intel Xeon).", "r²SCAN+rVV10 elastic constants in VASP, 6 runs (97 to 101 atoms): 693 to 1,993 s each on 16 vCPUs (AMD EPYC, Intel Xeon).", "HSE06 levels in VASP, 4 runs (97 to 101 atoms): 177 to 238 s each on 16 vCPUs (Intel Xeon).", "r²SCAN optical spectrum in VASP, 4 runs (97 to 101 atoms): 424 to 930 s each on 16 vCPUs (AMD EPYC, Intel Xeon)."]}